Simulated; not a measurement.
{"formula": "HgHfCl6", "space_group": "R-3", "property": "effective masses", "method": {"name": "r²SCAN+rVV10 without spin–orbit coupling or phonons, as the bare bands' conductivity masses, averaged over each edge's carriers at 300 K", "program": "The DFT code and BoltzTraP2 26.3.1", "known_error": "In our tests against HSE06 with spin–orbit coupling, r²SCAN's mean masses were 8% off for the electrons of 12 semiconductors and 13% off for the holes of nine, which were mostly too light."}, "notes": ["A carrier's mass is the harmonic mean over directions.", "The distance to the next band is the least at one k-point, among the states within 0.1 eV of the edge.", "Coordinates of k are in the reciprocal axes of the conventional cell.", "The remaining notes are on the crystal's structure and ground state.", "The gap of a halide in r²SCAN+rVV10 is typically 25 to 35% too narrow, by our tests."], "values": {"electron_mass_mₑ": 0.81, "electron_masses_by_direction_mₑ": {"in the ab plane": 0.85, "along c": 0.74}, "electron_density_of_states_mass_mₑ": 1.7, "effective_density_of_conduction_states_at_300_K_per_cm3": 5.7e+19, "conduction_bottom_at": "zone-boundary point k = (0, 0.5, 1)", "distance_to_the_next_conduction_band_eV": 1.77, "hole_mass_mₑ": 2.6, "hole_masses_by_direction_mₑ": {"in the ab plane": 2.4, "along c": 3.1}, "hole_density_of_states_mass_mₑ": 7.1, "effective_density_of_valence_states_at_300_K_per_cm3": 4.8e+20, "valence_top_at": "zone-boundary point k = (0, 0.5, 1)", "distance_to_the_next_valence_band_eV": 0.02}, "structure": {"cell": {"a": 6.28, "c": 17.414}, "sites": [["Hg", "3a", 0, 0, 0], ["Hf", "3b", 0, 0, 0.5], ["Cl", "18f", 0.0163, 0.3286, 0.4197]], "relaxed_in": "r²SCAN+rVV10", "starting_structure": "a calculated one from the Alexandria database"}, "ground_state": {"method": "r²SCAN+rVV10", "program": "dft", "energy_above_hull_meV_per_atom": 25, "magnetic_order": "none"}, "run_times": {"this_property": ["r²SCAN+rVV10 single point with band energies (8 atoms, 4×4×4 k-mesh, bands at 56 k-points): 7 s on 4 vCPUs (Intel Xeon).", "r²SCAN+rVV10 single point with band energies, 4 runs (8 atoms, 4×4×4 k-mesh): from 7 s (bands at 263 k-points) to 15 s (bands at 291 k-points) on 16 vCPUs, summing to 42 s.", "BoltzTraP2, band interpolation and Boltzmann transport (8 atoms, 6 bands, 582 irreducible k-points): 10 s on 4 vCPUs (AMD EPYC).", "Together these used 12 vCPU-minutes."]}}